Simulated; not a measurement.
{"formula": "Bi3TeS2", "space_group": "P-3m1", "property": "optical response and colour of a metal", "method": {"name": "r²SCAN+rVV10", "program": "dft", "known_error": "In our tests on 21 metals, its reflectance near 633 nm missed the measured one by 4 percentage points in the median, but by 19 to 28 in copper, TiN and AuAl₂, and in an earlier test by 38 in VN."}, "notes": ["The spectrum is that of independent particles, without local fields or spin–orbit coupling. The free electrons' damping isn't calculated, but taken as 0.1 eV. The transitions between bands are smeared by 0.1 eV, and their lifetimes, which would smooth peaks and dips, are left out.", "A reflectance is a flat surface's at normal incidence, and the colour is that of its mirror reflection in daylight. They and ε are means over polarisations. The film is free-standing and has that mean ε, and the sunlight is AM1.5G. The sphere is far smaller than the wavelength, and a value for a range is a mean over photon energy.", "Local fields would change ε most for light polarised perpendicular to its layers.", "The remaining notes are on the crystal's structure and ground state.", "The ground state's two gaps alone don't show whether spin–orbit coupling has inverted the bands."], "caution": "Some of these results are doubtful; see the notes after them.", "structure": {"cell": {"a": 4.193, "c": 23.684}, "sites": [["Bi", "2c", 0, 0, 0.1115], ["Bi", "2d", "1/3", "2/3", 0.2606], ["Bi", "2d", "1/3", "2/3", 0.5372], ["Te", "2c", 0, 0, 0.3375], ["S", "2d", "1/3", "2/3", 0.0561], ["S", "2d", "1/3", "2/3", 0.8127]], "relaxed_in": "r²SCAN+rVV10", "starting_structure": "a calculated one, made by putting other elements into a structure from the Materials Project or the Crystallography Open Database and relaxing it with the learned potential PET-OMat"}, "values": {"unscreened_plasma_energy_of_free_electrons_eV": null, "polarisation_of_plasmon_and_onset": "none, as they are those of the mean ε", "lowest_plasmon_eV": null, "interband_onset_eV": null, "reflectance_percent": {"450 nm": 60, "550 nm": 49, "633 nm": 48, "650 nm": 48}, "permittivity_at_633_nm": {"ε1": 22, "ε2": 16}, "interband_ε2": {"0.5 eV": 11, "0.75 eV": 6.9, "1 eV": 6.7, "1.25 eV": 7.5, "1.5 eV": 8.5, "2 eV": 16, "3 eV": 31, "5 eV": 4.6}, "colour_CIELAB": {"L*": 76, "a*": 1, "b*": -9, "C*": 9}, "sunlight_absorbed_by_an_opaque_piece_percent": 52, "daylight_through_a_10_nm_film_percent": 19, "width_of_hyperbolic_range_eV": 0.0, "absorption_of_a_small_sphere_in_water_um2_per_um3": {"400 to 700 nm": 5.6, "700 to 1350 nm": 1.8}, "mean_interband_ε2_from_800_to_2500_nm": 7.5}, "ground_state": {"method": "r²SCAN+rVV10", "program": "dft", "energy_above_hull_meV_per_atom": 36, "magnetic_order": "none"}, "notes_on_the_results": {"notes": ["In this method it is a semimetal, whose few free carriers depend on how the Fermi level is smeared. Their plasma energy comes out about 0.3 eV (0.4 across c and 0.1 along c), which is too rough to count as a value, and the plasmon gets none either.", "Up to 8 eV, the mean ε₂ of the transitions between bands has a local peak of 37 at 2.8 eV. It is already over 1 at 0.3 eV, the lowest energy that is looked at, so no onset is given.", "At 633 nm, depending on the polarisation, it reflects 50% across c and 44% along c, a contrast of 6 points.", "The absorption of a small sphere of it in water has no strong, clear peak between 0.5 and 5 eV, but rises to 93 μm² per μm³ by 5 eV. The sphere's plasmon needs ε₁ near −3.5 and a small ε₂.", "From 7.11 eV to 8 eV, the highest that is looked at, ε₁ is negative for one polarisation and positive for another, and that is the widest of several such stretches. But to count as hyperbolic it has to be larger in size than ε₂ in both, and no such range is 0.05 eV wide. Within that stretch it comes nearest at 7.40 eV, where ε is −0.77 + 3.3i across c and 0.73 + 2.4i along c.", "The remaining notes are on the crystal's structure and ground state.", "The ground state's bands, in r²SCAN+rVV10, touch or overlap only slightly, and that functional can close a real gap."]}, "run_times": {"this_property": ["r²SCAN+rVV10 single point with independent-particle optics (12 atoms, 225 k-points, 98 empty bands): 4.4 min on 16 vCPUs (AMD EPYC)."]}}